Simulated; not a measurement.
{"formula": "CaSnSe2F", "space_group": "P4/nmm", "property": "relaxed structure and formation energy", "method": {"name": "r²SCAN+rVV10", "program": "dft", "known_error": "On layered crystals in our tests, it missed measured formation enthalpies by 0.08 eV per atom and volumes by 1.9% on average. Its competing phases and elements may have used any of our builds. Put on one zero, their energies agreed within 0.13 meV per atom in nine of ten, but about one magnetic run in fifty ended in another state."}, "notes": ["A learned potential took the relaxation's first steps, and DFT finished it. No distortion of lower symmetry was looked for, except any that an order of spins or orbitals brings, so the crystal may be unstable against one.", "The values with spin–orbit coupling rest on a further run, with no atom moved. All the others leave it out.", "The hull is built from a list of measured and predicted phases of these elements, in the same method. Most of those were relaxed by a learned potential and then loosely by DFT, which in a few left the potential's cell as it was.", "The states at the Fermi level are averaged over about 0.1 eV.", "A label such as Se1 counts that element's sites, in the structure's order.", "Our list of phases has no other structure of this formula, so none was compared."], "values": {"formation_energy_eV_per_atom": -1.946, "energy_above_hull_meV_per_atom": 37, "cohesive_energy_eV_per_atom": 4.34, "band_gap_eV": 0.0, "states_at_fermi_level_per_eV_per_atom": 0.12, "unenhanced_sommerfeld_coefficient_mJ_per_K2_per_mol_of_atoms": 0.28, "density_g_per_cm3": 5.02, "volume_Å3_per_atom": 22.22, "magnetic_order": "none", "formation_energy_with_spin_orbit_eV_per_atom": -1.943, "band_gap_with_spin_orbit_eV": 0.0, "states_at_fermi_level_with_spin_orbit_per_eV_per_atom": 0.12, "dimensions_of_bonding": 2, "is_polar": false, "nearest_neighbours_Å": {"Ca–F": 2.34, "Sn–Se": 2.53}, "neighbours": {"Ca": "4 F at 2.34 Å and 4 Se at 3.05 Å", "Sn": "5 Se (1 at 2.53 and 4 at 2.82 Å) [SnSe₅ square pyramid]", "Se1": "4 Sn at 2.82 Å", "Se2": "1 Sn at 2.53 Å and 4 Ca at 3.05 Å", "F": "4 Ca at 2.34 Å"}, "shortest_distances_of_other_pairs_Å": {"Ca–Ca": 3.8, "Sn–Sn": 3.87}, "lowest_mixture_of_other_formulas": [{"formula": "CaF2", "space_group": "Fm-3m", "share_of_atoms": 0.3, "formation_energy_eV_per_atom": -4.289, "structure_is_from": "the Materials Project"}, {"formula": "SnSe2", "space_group": "P-3m1", "share_of_atoms": 0.3, "formation_energy_eV_per_atom": -0.443, "structure_is_from": "the Materials Project"}, {"formula": "CaSe", "space_group": "Fm-3m", "share_of_atoms": 0.2, "formation_energy_eV_per_atom": -2.337, "structure_is_from": "the Materials Project"}, {"formula": "SnSe", "space_group": "Pnma", "share_of_atoms": 0.2, "formation_energy_eV_per_atom": -0.478, "structure_is_from": "the Materials Project"}], "energy_above_that_mixture_meV_per_atom": 37}, "structure": {"origin_choice": 2, "cell": {"a": 3.875, "c": 14.801}, "sites": [["Ca", "2c", 0.25, 0.25, 0.0891], ["Sn", "2c", 0.25, 0.25, 0.6499], ["Se", "2c", 0.25, 0.25, 0.3962], ["Se", "2c", 0.25, 0.25, 0.8206], ["F", "2a", 0.75, 0.25, 0]], "relaxed_in": "r²SCAN+rVV10", "before_relaxation": {"source": "a calculated one from the Alexandria database", "space_group": "P4/nmm", "origin_choice": 2, "cell": {"a": 3.923, "c": 15.373}, "sites": [["Ca", "2c", 0.25, 0.25, 0.0878], ["Sn", "2c", 0.25, 0.25, 0.657], ["Se", "2c", 0.25, 0.25, 0.3909], ["Se", "2c", 0.25, 0.25, 0.8236], ["F", "2a", 0.75, 0.25, 0]]}}, "notes_on_the_results": {"notes": ["Through its 4 Se and 4 F, Ca shares faces with 4 Ca, edges with 4 Ca, and corners with 4 Ca and 4 Sn. Through its 5 Se, Sn shares edges with 4 Sn, and corners with 4 Ca and 4 Sn (Sn–Se–Sn 152°).", "The strongest bonds, judged by their lengths, form layers, and the shortest contact between those is Sn–Se at 3.76 Å.", "The formation energy is relative to fcc Ca, grey Sn, trigonal Se and F₂ molecules.", "No moments survive from a start with parallel spins."]}, "run_times": {"relaxation_and_ground_state": ["The learned potential PET-MAD, first guess at the structure, which DFT may not use (10 atoms): 13 s on 4 vCPUs (AMD EPYC).", "r²SCAN+rVV10 single point, 2 runs (10 atoms): 9 s (36 k-points, spin-polarised) and 10 s (243 k-points, light settings) on 4 vCPUs (AMD EPYC).", "r²SCAN+rVV10 single point (10 atoms, 243 k-points, spin-polarised, light settings): 8 s on 16 vCPUs (AMD EPYC).", "r²SCAN+rVV10 relaxation, 2 runs (10 atoms): 12 s (196 k-points, 7 steps) and 17 s (392 k-points, 5 steps) on 16 vCPUs (AMD EPYC).", "r²SCAN+rVV10 single point with band energies (10 atoms, 196 k-points, bands at 111 k-points): 10 s on 16 vCPUs (AMD EPYC).", "r²SCAN+rVV10 single point with density of states (10 atoms, 98 k-points, 784-point k-mesh for the density of states): 11 s on 16 vCPUs (AMD EPYC).", "r²SCAN+rVV10+SOC single point with density of states (10 atoms, 98 k-points, 784-point k-mesh for the density of states): 27 s on 16 vCPUs (AMD EPYC).", "Together these used 25 vCPU-minutes."]}}